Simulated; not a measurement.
{"material": "Dy on AlGaAs₂(110)", "family": "semiconductors under one contact", "design": {"semiconductor": "AlGaAs2", "face": "(110)", "contact": "Dy"}, "name": "Dy on AlGaAs₂(110)", "semiconductor": "AlGaAs2", "semiconductor_face": "(110)", "contact": "Dy", "contact_structure": "hcp", "contact_space_group": "P6_3/mmc", "spin": "none, so any magnetic order is left out", "terminating_element": null, "segregated_element": null, "method": "Periodic cells of alternating semiconductor and contact, each with two interfaces and its own orientation of the contact, which takes the strain. The learned potential PET-MAD chose each cell's endings and arrangement. Our DFT code then relaxed all but the semiconductor's middle in r²SCAN (PAW, 480 eV). A barrier joins r²SCAN's Fermi level to the bulk's HSE06 band edges through the electrostatic potential in that middle, with spin–orbit coupling in the valence edge. It and the interface energy are means of the cell's two interfaces. The interface energy is against the bulk semiconductor and the strained contact, whose strain energy is the learned potential's, at the chemical potentials given, which are in the middle of any range that is left free, and against the pure element for any added atoms. That with no reservoir has each cell at the potentials that favour it least, of those that the two crystals allow with the difference between the two mixed elements held as given. A relaxation has settled once its forces are under 0.12 eV/Å and the next step promises under 0.03 eV, or once they are under 0.35 eV/Å and two steps have gained under 0.03 eV.", "check_against_measurements": {"summary": "The calculated electron barriers were compared with 84 published values, for cleanly laid metals and a few silicides on 16 semiconductors, and their difference between two semiconductors under one contact was 0.42 eV off (root mean square), or 0.38 eV without two partly finished cases. Diamond, SiC, GaN and ZnO were then set aside, as their barriers had been 0.6 to 1.2 eV off in separate checks of changing the contact, and on the other eleven it was 0.30 eV off, against 0.58 eV for predicting none, with barriers that were 0.16 eV too low on average, and nearly 0.4 eV on ZnS, ZnTe and CdTe. The difference between two contacts on one III–V crystal was worse than predicting none, and so was that between two nitrides or other such compounds on Si or Ge. On Ge, counting a later comparison, six of the seven contacts that were calculated under 0.35 eV measure 0.49 to 0.60. The ordered alloys, InAs, GaSb, AlSb, AlP, BP, BAs, BeTe, CdSe, the polar faces of CdS, compound contacts on any of these but Si and Ge, hole barriers, interface energies and the effect of changing the face are unchecked.", "properties": {"electron barrier": {"bar": "missed, with an error in a change of 0.42 eV, against a bar of 0.40 and 1.50 for predicting no change, once two partly finished cases are counted", "least_change_taken_as_resolved": "0.45 eV"}}, "failed": {"a barrier's change between two contacts on one III–V crystal": "an error in a change of 0.22 eV, against a bar of 0.40 and 0.17 for predicting no change", "a barrier's change between two nitrides or other such compounds on Si or Ge": "an error in a change of 0.36 eV, against a bar of 0.40 and 0.26 for predicting no change"}}, "known_limit": "Where our DFT code holds a lanthanide's 4f shell in the core, it uses pslibrary's PAW files with an added f projector. That projector was set by agreement with VASP, so a repeat in VASP isn't wholly independent.", "notes": ["arsenic's chemical potential is against its layers as r²SCAN relaxed them, which lie much further apart than in grey arsenic", "the 4f electrons of Dy are held in the core, as for a trivalent atom", "every interface is clean and at 0 K; the search lets the outer 3 to 4 Å of each crystal mix, which for a reactive metal can take up most or all of the contact, as that may be only 11 Å thick", "the search is short and can miss the lowest arrangement, and the barriers have no image lowering or band bending", "the k-mesh is shifted to leave out the zone's centre, so states at a band's very edge aren't sampled; a negative barrier means that the Fermi level lies in the band, and its size is rough", "VASP supplied the band edges' small steps from the k-mesh to the true extrema, and the spin–orbit shift", "the learned potential was given Y in place of Dy", "the two mixed elements' chemical potentials differ as the energies of formation of AlAs and GaAs do, or as nearly as the contact allows", "AlGaAs₂ is an ordered crystal, which stands for the alloy with equal parts", "a parent compound's calculated gap is 0.2 to 0.4 eV too narrow, so this crystal's is probably narrower than the real alloy's"], "caution": "Some of these results are doubtful; see the notes after them.", "electron_barrier_eV": 0.64, "hole_barrier_eV": 1.1, "hse06_band_gap_eV": 1.74, "interface_energy_J_per_m2": -3.36, "interface_energy_with_no_reservoir_J_per_m2": -2.81, "values_are": "means over the cells", "cells_without_a_result": 0, "barrier_standard_error_eV": 0.29, "barrier_standard_error_is": "from the difference between a cell's two interfaces", "chemical_potentials_against_the_elements_eV": {"Al": -0.79, "Ga": -0.45, "As": -0.45, "Dy": 0.0}, "cells": [{"contact_face": "(10-11)", "contact_strains_percent": [4.5, -6.5], "area_angstrom2": 45.5, "formula": "Al14As34Dy19Ga13", "electron_barrier_eV": 0.64, "hole_barrier_eV": 1.1, "interface_energy_J_per_m2": -3.36, "rough_electron_barriers_at_the_semiconductors_upper_and_lower_faces_from_the_field_in_its_middle_eV": [0.35, 0.93], "k_mesh": [4, 4, 1], "largest_force_eV_per_angstrom": 0.058, "relaxation_settled": true, "thickest_mixed_layer_angstrom": 5.5, "contact_atoms": 19, "contact_atoms_over_3.6_angstrom_from_the_semiconductors": 0, "structure_from_the_learned_potential": {"lattice_angstrom": [[4.015, 5.667, 0.0], [-4.015, 5.667, 0.0], [-1.848, 1.414, 42.934]], "species": ["Dy", "Dy", "As", "As", "Dy", "Dy", "Dy", "As", "As", "As", "Al", "Dy", "Dy", "As", "Al", "As", "As", "Ga", "Ga", "Al", "Al", "As", "As", "Ga", "As", "Ga", "As", "Al", "Al", "As", "As", "Ga", "As", "Ga", "As", "Al", "Al", "As", "As", "Ga", "As", "Ga", "As", "Al", "Al", "As", "As", "Ga", "As", "Ga", "As", "As", "As", "Al", "Al", "Ga", "Ga", "As", "As", "Al", "As", "As", "Al", "As", "Dy", "Dy", "Dy", "Ga", "As", "As", "Dy", "Dy", "Dy", "Dy", "As", "Dy", "Dy", "Dy", "Dy", "Dy"], "cartesian_positions_angstrom": [[2.938, 6.828, -19.567], [1.772, 3.151, -18.454], [-3.036, 6.178, -17.748], [0.658, 7.564, -17.949], [0.203, 9.688, -16.003], [-0.819, 2.002, -15.923], [-0.682, 5.958, -16.034], [1.415, 3.923, -15.683], [-3.43, 5.964, -14.044], [0.683, 7.736, -13.93], [-1.688, 4.117, -13.796], [-2.144, 8.074, -13.027], [2.211, 5.839, -12.525], [-0.087, 4.126, -11.957], [0.392, 8.862, -11.462], [-1.895, 7.215, -10.201], [1.84, 7.196, -10.101], [0.191, 11.252, -10.2], [-0.101, 5.59, -9.952], [-1.973, 8.48, -8.069], [1.976, 8.506, -7.999], [0.001, 9.97, -8.054], [0.004, 4.179, -7.988], [4.015, 5.667, -6.022], [-2.007, 7.089, -6.022], [0.0, 5.667, -6.022], [2.007, 7.089, -6.022], [2.007, 2.833, -4.015], [2.007, 8.5, -4.015], [0.0, 9.911, -4.015], [0.0, 4.245, -4.015], [4.015, 5.667, -2.007], [-2.007, 7.089, -2.007], [0.0, 5.667, -2.007], [2.007, 7.089, -2.007], [-2.007, 8.5, 0.0], [2.007, 8.5, 0.0], [0.0, 9.911, 0.0], [0.0, 4.245, 0.0], [4.015, 5.667, 2.007], [-2.007, 7.089, 2.007], [0.0, 5.667, 2.007], [2.007, 7.089, 2.007], [-2.007, 8.5, 4.015], [2.007, 8.5, 4.015], [0.0, 9.911, 4.015], [0.0, 4.245, 4.015], [4.015, 5.667, 6.022], [-2.007, 7.089, 6.022], [0.0, 5.667, 6.022], [2.007, 7.089, 6.022], [-0.003, 4.288, 8.055], [-0.002, 9.852, 8.038], [-2.047, 8.505, 7.995], [2.042, 8.501, 8.024], [-0.008, 5.765, 10.022], [-0.015, 11.201, 10.069], [-2.093, 7.056, 9.987], [2.074, 7.074, 10.068], [1.831, 2.893, 11.885], [-0.028, 4.54, 12.129], [-0.036, 9.794, 12.207], [2.25, 8.29, 12.189], [-2.692, 7.592, 14.08], [-2.051, 4.877, 14.192], [1.898, 4.762, 14.499], [0.096, 7.724, 14.483], [-1.117, 2.015, 14.762], [-0.246, 5.736, 16.372], [-0.013, 9.799, 16.407], [-3.087, 6.828, 16.82], [-1.454, 3.544, 17.552], [1.943, 5.122, 18.133], [-0.375, 7.62, 18.786], [0.952, 2.674, 19.308], [-3.108, 5.244, 20.202], [2.502, 7.59, 20.507], [0.198, 5.124, 21.173], [-0.753, 11.165, 23.237], [-2.145, 7.878, 22.262]]}, "structure_relaxed_in_r2scan": {"lattice_angstrom": [[4.015, 5.667, 0.0], [-4.015, 5.667, 0.0], [-1.94, 1.496, 42.835]], "species": ["Dy", "Dy", "As", "As", "Dy", "Dy", "Dy", "As", "As", "As", "Al", "Dy", "Dy", "As", "Al", "As", "As", "Ga", "Ga", "Al", "Al", "As", "As", "Ga", "As", "Ga", "As", "Al", "Al", "As", "As", "Ga", "As", "Ga", "As", "Al", "Al", "As", "As", "Ga", "As", "Ga", "As", "Al", "Al", "As", "As", "Ga", "As", "Ga", "As", "As", "As", "Al", "Al", "Ga", "Ga", "As", "As", "Al", "As", "As", "Al", "As", "Dy", "Dy", "Dy", "Ga", "As", "As", "Dy", "Dy", "Dy", "Dy", "As", "Dy", "Dy", "Dy", "Dy", "Dy"], "cartesian_positions_angstrom": [[3.021, 6.765, -19.489], [1.816, 3.082, -18.398], [-2.952, 6.108, -17.692], [0.688, 7.451, -17.964], [0.203, 9.604, -16.016], [-0.775, 1.947, -15.933], [-0.596, 5.87, -15.946], [1.473, 3.81, -15.623], [-3.35, 5.917, -14.111], [0.795, 7.626, -13.974], [-1.758, 4.031, -13.762], [-2.07, 8.017, -13.001], [2.317, 5.74, -12.482], [-0.066, 4.159, -12.03], [0.283, 8.994, -11.494], [-1.971, 7.242, -10.161], [1.777, 7.287, -10.175], [0.12, 11.364, -10.117], [-0.137, 5.653, -10.002], [-1.989, 8.502, -8.057], [1.958, 8.515, -8.026], [-0.018, 9.983, -8.017], [-0.014, 4.218, -8.019], [4.015, 5.667, -6.022], [-2.007, 7.089, -6.022], [0.0, 5.667, -6.022], [2.007, 7.089, -6.022], [2.007, 2.833, -4.015], [2.007, 8.5, -4.015], [0.0, 9.911, -4.015], [0.0, 4.245, -4.015], [4.015, 5.667, -2.007], [-2.007, 7.089, -2.007], [0.0, 5.667, -2.007], [2.007, 7.089, -2.007], [-2.007, 8.5, 0.0], [2.007, 8.5, 0.0], [0.0, 9.911, 0.0], [0.0, 4.245, 0.0], [4.015, 5.667, 2.007], [-2.007, 7.089, 2.007], [0.0, 5.667, 2.007], [2.007, 7.089, 2.007], [-2.007, 8.5, 4.015], [2.007, 8.5, 4.015], [0.0, 9.911, 4.015], [0.0, 4.245, 4.015], [4.015, 5.667, 6.022], [-2.007, 7.089, 6.022], [0.0, 5.667, 6.022], [2.007, 7.089, 6.022], [-0.011, 4.27, 8.036], [-0.003, 9.86, 8.027], [-2.043, 8.494, 8.012], [2.03, 8.479, 8.043], [-0.022, 5.71, 10.027], [-0.024, 11.206, 10.069], [-2.081, 7.047, 9.991], [2.04, 7.048, 10.057], [1.855, 2.866, 11.901], [-0.042, 4.43, 12.092], [-0.031, 9.816, 12.196], [2.188, 8.252, 12.199], [-2.652, 7.649, 14.117], [-2.026, 4.951, 14.162], [1.884, 4.852, 14.458], [0.146, 7.827, 14.527], [-1.068, 2.126, 14.84], [-0.237, 5.816, 16.37], [-0.036, 9.833, 16.409], [-3.088, 6.836, 16.876], [-1.433, 3.617, 17.554], [1.946, 5.16, 18.12], [-0.333, 7.658, 18.751], [0.948, 2.758, 19.272], [-3.064, 5.229, 20.212], [2.525, 7.557, 20.486], [0.184, 5.138, 21.089], [-0.708, 11.204, 23.207], [-2.109, 7.974, 22.071]]}}], "notes_on_the_results": {"notes": ["in cell 1 the two interfaces together are rich in the semiconductor's anions, as the search could choose among a face's endings and add atoms; a real contact with fewer to draw on could have another barrier", "in cell 1 none of the contact's atoms is clear of the semiconductor's, so the Fermi level is the reacted layer's, which needn't be a metal", "in its cell the two crystals have mixed, so the interface isn't abrupt: the barrier there is that of the mixed layer found, and not of the contact's own crystal and face, and the interface energy includes the heat of that reaction, as far as this thin cell and short search let it go", "the search could add or remove atoms at the chemical potentials given, as if from a reservoir, and the interface energy includes what that gained; had the two crystals been their only source, with pure elements left over or the alloy's proportions shifted, the same cells would give −2.81 J/m², or less if those elements reacted in turn", "in cell 1 the thin contact has sheared, changed its structure or lost its order, as most atoms in its middle have left its crystal's sites, and the interface energy includes what that gained"]}, "run_times": ["structure search with the learned potential PET-MAD, 4 runs (80 to 198 atoms): 282 to 952 s each on 16 vCPUs (AMD EPYC, Intel Xeon).", "r²SCAN relaxation in our DFT code (80 atoms): 71 s on 16 vCPUs (AMD EPYC).", "r²SCAN single point in our DFT code (80 atoms): 346 s on 16 vCPUs (AMD EPYC)."]}